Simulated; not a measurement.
{"formula": "Ni2RhGa", "space_group": "P4/mmm", "property": "magnetic moments under pressure", "method": {"name": "r²SCAN, from cells of slightly less and more volume with the shape and atoms relaxed, at 0 K", "program": "dft", "known_error": "In our tests of r²SCAN on three strongly magnetic metals, the net moment's fall with pressure was within 12% of the measured one in two of them, but three times too small in YFe₂, and in 29 crystals whose d ln m/d ln V was 1 or more, another meta-GGA found no magnetic order in half, and typically differed by a factor of two in the rest."}, "notes": ["The remaining notes are on the crystal's structure and ground state.", "r²SCAN can give a metal moments that are too large, or that the real one lacks, and can choose the wrong order."], "structure": {"cell": {"a": 3.566, "c": 3.817}, "sites": [["Ni", "2e", 0, 0.5, 0.5], ["Rh", "1a", 0, 0, 0], ["Ga", "1c", 0.5, 0.5, 0]], "relaxed_in": "r²SCAN", "starting_structure": "a calculated one from the Alexandria database"}, "values": {"log_moment_slope_with_log_volume": 2.45, "hydrostatic_bulk_modulus_GPa": 202}, "ground_state": {"method": "r²SCAN", "program": "dft", "energy_above_hull_meV_per_atom": 69, "magnetic_order": "ferromagnetic"}, "notes_on_the_results": {"notes": ["With 2% less and more volume (steps of 0.02 in ln V), and the shape and atoms relaxed, in the same magnetic order, the pressure changes by +4.25 and −3.84 GPa, which is a bulk modulus of 202 GPa. Each 1% of volume changes a by 0.28% and c by 0.44%.", "The integral of the spin density's size, which is 0.42 μB per atom, changes by −4.86% when squeezed and by +4.92% when stretched, so d ln m/d ln V is 2.45. The net moment changes by −0.061 and +0.061 μB per formula unit."]}, "run_times": {"this_property": ["r²SCAN relaxation in a fixed cell, 5 runs (4 atoms, 4,056 k-points, spin-polarised, 1 step): 12 to 18 s each on 16 vCPUs (Intel Xeon), summing to 73 s."]}}